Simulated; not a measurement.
{"formula": "Ra2NpS6", "space_group": "P4_2/nmc", "property": "refractive index and optical absorption", "method": {"name": "r²SCAN+rVV10 by independent particles, moved to HSE06's gap, without excitons, local fields, phonons or spin–orbit coupling", "program": "dft", "known_error": "We have no test on magnets, and in our tests on 54 other crystals with direct gaps over 1.2 eV, it missed the refractive index measured below the gap by 3% on average."}, "notes": ["Spin–orbit coupling, which is left out, splits a partly filled f shell, and may change the gap and this spectrum markedly.", "The onsets share the error of HSE06's gap. We have no test on such magnets, and in our tests on four magnetic dioxides of actinides HSE06 missed the measured gap by 0.3 eV on average.", "Coordinates of k are in the reciprocal axes of the conventional cell.", "The remaining notes are on the crystal's structure and ground state.", "Nearly all the compounds of Ra from which the hull is built are copies of like elements' compounds, so a missing competing phase is likelier than usual.", "A partly filled 5f shell has several states in r²SCAN, and a calculation can end in one that is up to 0.1 eV per atom above the lowest, with another gap and another ranking of the magnetic orders.", "The ground state's moments on neptunium are the spins alone, without the orbital moments that spin–orbit coupling brings. The real moments on neptunium, and their order, may be quite different, or they may vanish.", "r²SCAN puts the filled 5f levels of neptunium too high and the empty ones too low, so the real gap may be much wider than r²SCAN's.", "r²SCAN+rVV10 can choose the wrong magnetic order, or give one to a crystal that really has none."], "caution": "Some of these results are doubtful; see the notes after them.", "values": {"refractive_index_at_long_wavelengths": 2.41, "electronic_permittivity": 5.81, "refractive_index_at_589_nm": 2.75, "refractive_index_at_589_nm_by_polarisation": {"across c": 2.83, "along c": 2.59}, "birefringence_at_long_wavelengths": 0.122, "birefringence_at_589_nm": 0.257, "abbe_number": null, "onset_of_direct_absorption_at_1_per_μm_eV": 2.21, "onset_above_band_gap_eV": 0.15, "onset_of_direct_absorption_at_10_per_μm_eV": 2.3, "direct_absorption_at_589_nm_per_μm": 0, "efficiency_of_an_ideal_solar_cell_0.5_μm_thick_by_direct_absorption_percent": 16.7}, "structure": {"origin_choice": 2, "cell": {"a": 5.516, "c": 15.966}, "sites": [["Ra", "4c", 0.75, 0.25, 0.1163], ["Np", "2a", 0.75, 0.25, 0.75], ["S", "4d", 0.25, 0.25, 0.2298], ["S", "8g", 0.25, 0.5623, 0.4139]], "relaxed_in": "r²SCAN+rVV10", "starting_structure": "a guess, made by putting other elements into another crystal's structure, with its cell estimated from like compounds, by learned potentials and a fit to DFT's volumes"}, "ground_state": {"method": "r²SCAN+rVV10", "program": "dft", "energy_above_hull_meV_per_atom": 4, "magnetic_order": "ferromagnetic", "kind_of_order_is_decided_in_this_method": false}, "notes_on_the_results": {"notes": ["Every transition is moved up by 1.12 eV, which makes the least direct gap 2.21 eV, as in HSE06. The band gap in HSE06 is 2.06 eV, and without phonons nothing is absorbed between the two.", "The transition across r²SCAN+rVV10's least direct gap, at a point near k = (0.43, 0.01, 0), is weak: its Kane energy 2|p|²/m is 0.08 eV, as a mean over polarisations (0.11 across c and 0.02 along c). That is summed over the 2 transitions within about 0.03 eV of the lowest. The first transition at that point whose mean Kane energy is 1 eV or more lies 2.53 eV higher. But absorption is strong just above that gap, so the transition across the least direct gap doesn't describe the edge.", "The polarisations' onsets lie close together: their spread, from where one reaches 1 per μm to where all do, is 0.02 eV.", "Up to 9 eV, the mean ε₂, smoothed by 0.1 eV, has peaks of 2.7 at 2.5 eV and 7.5 at 7.4 eV.", "The mean index doesn't rise from 656 nm to 486, where it is 2.62 and 2.56, so it has no Abbe number.", "Sunlight (AM1.5G) offers 13.3 mA/cm² above the band gap of 2.06 eV, of which a film 500 nm thick on a mirror, with no reflection at its front, absorbs 10.3 by direct transitions. With only the radiative loss of a perfect absorber with that gap, a film's efficiency would be 16.7%. That is as uncertain as the absorption near the edge.", "The shift exceeds the gap that it corrects, so the strength of the absorption near the edge is uncertain. Where that absorption is strong, the index is uncertain too, even at long wavelengths. In a magnet one shift for all transitions is crude, and those within an ion's own shell, which colour many such crystals, are missing. Local fields, which are strong in a molecule or a molecular ion, would lower the index most along its bonds, and can halve the birefringence. With Np, spin–orbit coupling could lower the edge by anything from almost nothing to about 1.2 eV, and no value from this spectrum is corrected for that. If p, d or f levels of Np form a band edge, spin–orbit coupling mixes them, which can brighten a weak or forbidden transition, though not one that parity forbids. r²SCAN+rVV10 misplaces the f levels of Np, so the transitions from or to them are unreliable.", "The order of its spins splits polarisations that the given structure makes alike, so the spread of the onsets is unsure, and the birefringence may owe something to that order.", "The remaining notes are on the crystal's structure and ground state.", "The magnetic order is undecided, since the lowest states are too close to rank with confidence."]}, "run_times": {"this_property": ["HSE06 single point with band energies, 2 runs (18 atoms, 16 k-points, bands at 2 k-points, spin-polarised): 5.6 to 8.0 min each on 32 vCPUs (Intel Xeon).", "PBEsol+U single point, 3 runs (18 atoms, 9 k-points, spin-polarised): 48 s to 1.9 min each on 4 vCPUs (Intel Xeon), summing to 4.0 min.", "PBEsol+U search for the lowest filling of the orbitals (18 atoms, 9 k-points, spin-polarised, light settings): 23 min on 4 vCPUs (Intel Xeon).", "r²SCAN+rVV10 single point with independent-particle optics, 2 runs (18 atoms, 100 k-points, spin-polarised): 1.8 min (1 k-point for the optics, 72 empty bands) and 73 min (131 empty bands, k·p interpolation between the k-points) on 16 vCPUs (Intel Xeon).", "Together these used 29 vCPU-hours."]}}